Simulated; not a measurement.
{"formula": "NiWO4", "space_group": "P2/c", "property": "shifts of the vibrations at Γ with pressure", "method": {"name": "harmonic modes at Γ, from force constants by displacements in r²SCAN+U, in cells with 2% less and more volume, with the shape and atoms relaxed, in the same magnetic order", "program": "The DFT code, with our own scripts for the modes and their slopes", "known_error": "We haven't tested a magnet's slopes against measurement, but in 14 insulators without moments, half of 62 measured slopes, all under 10 cm⁻¹ per GPa, were met within 0.4."}, "notes": ["A Grüneisen parameter is −d ln ν/d ln V, and a slope is that times the frequency over the bulk modulus, both at zero pressure and 0 K.", "In our tests, two codes' Grüneisen parameters differed by up to 0.15 for lines above 170 cm⁻¹, and mostly by up to 0.4 for those from 90 to 150, and none under 90 was compared. For a line near 90 cm⁻¹ that pressure softens fast, they were −5.9 and −4.4.", "Polar modes are taken at their transverse frequencies.", "The cell's angles change too, so the axes' changes needn't add up to the volume's.", "The values leave out spin–orbit coupling.", "The remaining notes are on the crystal's structure and ground state.", "In our tests on oxides of divalent Mn or Ni, the gap in r²SCAN with a U was mostly too narrow, by up to 1.8 eV.", "r²SCAN+U can choose the wrong magnetic order, or give one to a crystal that really has none."], "values": {"highest_mode_slope_cm-1_per_GPa": 3.5, "highest_mode_gruneisen_parameter": 0.69, "least_gruneisen_parameter_of_modes_from_50_cm-1": -0.37, "modes": [{"frequency_cm-1": 99, "symmetry": "Bg", "allowed_in": "Raman", "gruneisen_parameter": 2.2, "slope_cm-1_per_GPa": 1.2, "kinetic_energy_and_motion": "W 88%"}, {"frequency_cm-1": 151, "symmetry": "Ag", "allowed_in": "Raman", "gruneisen_parameter": 0.7, "slope_cm-1_per_GPa": 0.6, "kinetic_energy_and_motion": "W 66%, Ni 26%"}, {"frequency_cm-1": 176, "symmetry": "Bg", "allowed_in": "Raman", "gruneisen_parameter": 1.79, "slope_cm-1_per_GPa": 1.8, "kinetic_energy_and_motion": "Ni 49%, W 41%"}, {"frequency_cm-1": 184, "symmetry": "Bu", "allowed_in": "infrared", "gruneisen_parameter": 1.25, "slope_cm-1_per_GPa": 1.3, "kinetic_energy_and_motion": "Ni 49%, O 27%, W 24%"}, {"frequency_cm-1": 202, "symmetry": "Bg", "allowed_in": "Raman", "gruneisen_parameter": 1.06, "slope_cm-1_per_GPa": 1.2, "kinetic_energy_and_motion": "Ni 65%, W 23%"}, {"frequency_cm-1": 217, "symmetry": "Bg", "allowed_in": "Raman", "gruneisen_parameter": 0.6, "slope_cm-1_per_GPa": 0.8, "kinetic_energy_and_motion": "O 71%, Ni 27%"}, {"frequency_cm-1": 219, "symmetry": "Bu", "allowed_in": "infrared", "gruneisen_parameter": 1.57, "slope_cm-1_per_GPa": 2.0, "kinetic_energy_and_motion": "Ni 53%, O 34%"}, {"frequency_cm-1": 225, "symmetry": "Au", "allowed_in": "infrared", "gruneisen_parameter": 2.44, "slope_cm-1_per_GPa": 3.2, "kinetic_energy_and_motion": "Ni 78%, W 19%"}, {"frequency_cm-1": 229, "symmetry": "Ag", "allowed_in": "Raman", "gruneisen_parameter": 2.59, "slope_cm-1_per_GPa": 3.4, "kinetic_energy_and_motion": "Ni 71%, W 23%"}, {"frequency_cm-1": 263, "symmetry": "Bu", "allowed_in": "infrared", "gruneisen_parameter": 1.03, "slope_cm-1_per_GPa": 1.6, "kinetic_energy_and_motion": "O 64%, Ni 21%"}, {"frequency_cm-1": 277, "symmetry": "Bu", "allowed_in": "infrared", "gruneisen_parameter": -0.37, "slope_cm-1_per_GPa": -0.6, "kinetic_energy_and_motion": "O 88%"}, {"frequency_cm-1": 294, "symmetry": "Bg", "allowed_in": "Raman", "gruneisen_parameter": 1.92, "slope_cm-1_per_GPa": 3.3, "kinetic_energy_and_motion": "Ni 43%, W 29%, O 28%"}, {"frequency_cm-1": 312, "symmetry": "Bu", "allowed_in": "infrared", "gruneisen_parameter": 2.4, "slope_cm-1_per_GPa": 4.3, "kinetic_energy_and_motion": "O 68%, Ni 30%"}, {"frequency_cm-1": 313, "symmetry": "Ag", "allowed_in": "Raman", "gruneisen_parameter": 0.59, "slope_cm-1_per_GPa": 1.1, "kinetic_energy_and_motion": "O 97%"}, {"frequency_cm-1": 330, "symmetry": "Bg", "allowed_in": "Raman", "gruneisen_parameter": 0.79, "slope_cm-1_per_GPa": 1.5, "kinetic_energy_and_motion": "O 93%"}, {"frequency_cm-1": 333, "symmetry": "Au", "allowed_in": "infrared", "gruneisen_parameter": 0.33, "slope_cm-1_per_GPa": 0.6, "kinetic_energy_and_motion": "O 89%"}, {"frequency_cm-1": 353, "symmetry": "Au", "allowed_in": "infrared", "gruneisen_parameter": 0.69, "slope_cm-1_per_GPa": 1.4, "kinetic_energy_and_motion": "O 95%"}, {"frequency_cm-1": 372, "symmetry": "Ag", "allowed_in": "Raman", "gruneisen_parameter": 1.4, "slope_cm-1_per_GPa": 3.0, "kinetic_energy_and_motion": "O 98%"}, {"frequency_cm-1": 388, "symmetry": "Bg", "allowed_in": "Raman", "gruneisen_parameter": 1.75, "slope_cm-1_per_GPa": 3.9, "kinetic_energy_and_motion": "O 91%"}, {"frequency_cm-1": 424, "symmetry": "Ag", "allowed_in": "Raman", "gruneisen_parameter": 0.59, "slope_cm-1_per_GPa": 1.4, "kinetic_energy_and_motion": "O 98%"}, {"frequency_cm-1": 448, "symmetry": "Au", "allowed_in": "infrared", "gruneisen_parameter": 1.14, "slope_cm-1_per_GPa": 2.9, "kinetic_energy_and_motion": "O 99%"}, {"frequency_cm-1": 458, "symmetry": "Bu", "allowed_in": "infrared", "gruneisen_parameter": 1.84, "slope_cm-1_per_GPa": 4.9, "kinetic_energy_and_motion": "O 97%; stretches W–O"}, {"frequency_cm-1": 510, "symmetry": "Bg", "allowed_in": "Raman", "gruneisen_parameter": 1.0, "slope_cm-1_per_GPa": 3.0, "kinetic_energy_and_motion": "O 99%; stretches W–O"}, {"frequency_cm-1": 512, "symmetry": "Au", "allowed_in": "infrared", "gruneisen_parameter": 1.5, "slope_cm-1_per_GPa": 4.4, "kinetic_energy_and_motion": "O 97%; stretches W–O"}, {"frequency_cm-1": 550, "symmetry": "Bu", "allowed_in": "infrared", "gruneisen_parameter": 0.92, "slope_cm-1_per_GPa": 2.9, "kinetic_energy_and_motion": "O 89%; stretches W–O"}, {"frequency_cm-1": 551, "symmetry": "Ag", "allowed_in": "Raman", "gruneisen_parameter": 1.07, "slope_cm-1_per_GPa": 3.4, "kinetic_energy_and_motion": "O 99%; stretches W–O"}, {"frequency_cm-1": 665, "symmetry": "Bg", "allowed_in": "Raman", "gruneisen_parameter": 1.12, "slope_cm-1_per_GPa": 4.3, "kinetic_energy_and_motion": "O 97%; stretches W–O"}, {"frequency_cm-1": 670, "symmetry": "Au", "allowed_in": "infrared", "gruneisen_parameter": 1.01, "slope_cm-1_per_GPa": 3.9, "kinetic_energy_and_motion": "O 97%; stretches W–O"}, {"frequency_cm-1": 699, "symmetry": "Ag", "allowed_in": "Raman", "gruneisen_parameter": 0.81, "slope_cm-1_per_GPa": 3.3, "kinetic_energy_and_motion": "O 97%; stretches W–O"}, {"frequency_cm-1": 740, "symmetry": "Bu", "allowed_in": "infrared", "gruneisen_parameter": 0.92, "slope_cm-1_per_GPa": 4.0, "kinetic_energy_and_motion": "O 91%; stretches W–O"}, {"frequency_cm-1": 770, "symmetry": "Bg", "allowed_in": "Raman", "gruneisen_parameter": 1.04, "slope_cm-1_per_GPa": 4.6, "kinetic_energy_and_motion": "O 92%; stretches W–O"}, {"frequency_cm-1": 859, "symmetry": "Au", "allowed_in": "infrared", "gruneisen_parameter": 0.66, "slope_cm-1_per_GPa": 3.3, "kinetic_energy_and_motion": "O 99%; stretches W–O"}, {"frequency_cm-1": 892, "symmetry": "Ag", "allowed_in": "Raman", "gruneisen_parameter": 0.69, "slope_cm-1_per_GPa": 3.5, "kinetic_energy_and_motion": "O 97%; stretches W–O"}], "bulk_modulus_GPa": 173, "percent_change_of_axes_for_1_percent_of_volume": {"a": 0.41, "b": 0.33, "c": 0.27}}, "measured": ["The measured highest Raman-active phonon that isn't an LO mode is 892 cm⁻¹, at room temperature, by Raman scattering, on a single crystal (Prosnikov et al., arXiv:1705.11137, 2017).", "A measured frequency includes anharmonicity, which a harmonic one leaves out, and a mode that the measurement doesn't see can lie higher.", "Measured: bulk modulus 137 GPa (monoclinic wolframite, powder, high-pressure synchrotron XRD)."], "structure": {"cell": {"a": 4.611, "b": 5.674, "c": 4.918, "beta": 89.97}, "sites": [["Ni", "2e", 0, 0.158, 0.25], ["W", "2f", 0.5, 0.6799, 0.25], ["O", "4g", 0.2421, 0.1227, 0.5967], ["O", "4g", 0.2809, 0.392, 0.068]], "relaxed_in": "r²SCAN+U (U = 2.4 eV on Ni and 3 eV on W)", "starting_structure": "a measured one from the Crystallography Open Database"}, "ground_state": {"method": "r²SCAN+U", "program": "dft", "energy_above_hull_meV_per_atom": 0, "magnetic_order": "antiferromagnetic"}, "notes_on_the_results": {"notes": ["A separate calculation of its harmonic spectrum, by frozen waves, found no imaginary mode at its own wavevectors."]}, "run_times": {"this_property": ["r²SCAN+U relaxation in a fixed cell, 7 runs (24 atoms, 150 k-points, spin-polarised): from 34 s (2 steps) to 73 s (6 steps) on 16 vCPUs, summing to 6.1 min.", "r²SCAN+U finite-difference Γ-point phonons with their ground state, 3 runs (24 atoms, 36 k-points, spin-polarised): 18 to 27 min each on 16 vCPUs, summing to 66 min.", "Together these used 19 vCPU-hours."]}}